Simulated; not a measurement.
{"formula": "Bi2CdNpO8", "space_group": "Cmmm", "property": "band gap", "method": {"name": "HSE06, without phonons or spin–orbit coupling", "program": "dft", "known_error": "In our tests HSE06 left no gap in two magnets that are measured to have one of about 1 eV or more."}, "notes": ["The calculation keeps the crystal's symmetry, so it could miss a gap that needs orbitals or charges to order, or atoms to pair.", "The remaining notes are on the crystal's structure and ground state.", "A partly filled 5f shell has several states in r²SCAN, and a calculation can end in one that is up to 0.1 eV per atom above the lowest, with another gap and another ranking of the magnetic orders.", "The ground state's moments on neptunium are the spins alone, without the orbital moments that spin–orbit coupling brings. The real moments on neptunium, and their order, may be quite different, or they may vanish.", "r²SCAN can give a metal moments that are too large, or that the real one lacks, and can choose the wrong order."], "caution": "The crystal's structure or ground state is in some doubt; see the notes after the results.", "structure": {"cell": {"a": 7.127, "b": 7.175, "c": 6.954}, "sites": [["Bi", "4k", 0, 0, 0.2463], ["Cd", "2b", 0.5, 0, 0], ["Np", "2c", 0.5, 0, 0.5], ["O", "4g", 0.19, 0, 0], ["O", "4h", 0.1972, 0, 0.5], ["O", "8n", 0, 0.3106, 0.2822]], "relaxed_in": "r²SCAN", "starting_structure": "a calculated one from the Alexandria database"}, "values": {"band_gap_eV": 0.0}, "ground_state": {"method": "r²SCAN", "program": "dft", "energy_above_hull_meV_per_atom": 74, "band_gap_eV": 0.0, "band_gap_with_spin_orbit_eV": 0.0, "magnetic_order": "ferromagnetic", "kind_of_order_is_decided_in_this_method": false}, "notes_on_the_results": {"notes": ["The valence and conduction bands overlap, by at least 0.33 eV.", "It isn't counted as a half-metal in HSE06: the minority spin has a gap of 0.07 eV, but the Fermi level lies at or beyond its lower edge.", "The remaining notes are on the crystal's structure and ground state.", "The magnetic order is undecided, since the lowest states are too close to rank with confidence.", "r²SCAN puts the filled 5f levels of neptunium too high and the empty ones too low, which can close a gap, and then makes its magnetic order unreliable. Such salts are usually insulators, so the real crystal may well have a gap."]}, "run_times": {"this_property": ["HSE06 single point with band energies, 4 runs (12 atoms, 108 k-points, bands at 8 k-points, spin-polarised): 5.5 to 8.9 min each on 16 vCPUs (Intel Xeon), summing to 28 min.", "PBEsol+U single point, 6 runs (12 atoms, 3×3×3 k-mesh, spin-polarised): 11 to 19 s each on 4 vCPUs (Intel Xeon), summing to 87 s.", "PBEsol+U search for the lowest filling of the orbitals (12 atoms, 3×3×3 k-mesh, spin-polarised, light settings): 2.8 min on 4 vCPUs (Intel Xeon).", "Together these used 7.6 vCPU-hours."]}}